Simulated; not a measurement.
{"formula": "C18H14ClNO3", "space_group": "P2_1", "property": "Bader charges", "method": {"name": "r²SCAN+rVV10, with Bader's analysis of the density", "program": "our DFT code", "known_error": "In our tests on over 100 crystals, our DFT code's and VASP's mean charges of an element differed by 0.01 e in the median, and by about 0.3 e at most, in perchlorates, where our DFT code's match a calculation with all the electrons."}, "notes": ["Sites are numbered by element in the order of the structure's list, and are given only where an element's atoms differ by 0.05 e or more.", "A Bader charge is not an oxidation state: in a salt it's usually smaller, and in an alloy it also counts how the atoms share the space.", "Our own script averages the atoms' charges, and gives any maximum of the density on a bond between two like atoms of a non-metal or metalloid to those atoms.", "The remaining notes are on the crystal's structure and ground state.", "In a crystal of molecules, the gap in r²SCAN+rVV10 was typically 35 to 45% narrower than by G₀W₀ in our tests."], "values": {"mean_charges_e": {"C": 0.23, "H": 0.07, "O": -1.19, "N": -1.32, "Cl": -0.23}, "charges_of_unlike_sites_e": {"C1": -0.04, "C2": -0.05, "C3": -0.05, "C4": -0.04, "C5": -0.04, "C6": 0.34, "C7": -0.05, "C8": 1.53, "C9": 0.0, "C10": 0.03, "C11": 0.35, "C12": 0.0, "C13": 0.47, "C14": -0.02, "C15": 0.04, "C16": 0.01, "C17": 0.07, "C18": 1.62, "H1": 0.05, "H2": 0.06, "H3": 0.07, "H4": 0.09, "H5": 0.03, "H6": 0.06, "H7": 0.06, "H8": 0.07, "H9": 0.08, "H10": 0.06, "H11": 0.07, "H12": 0.08, "H13": 0.08, "H14": 0.08, "O1": -1.22, "O2": -1.24, "O3": -1.1}, "mean_basin_volumes_Å3": {"C": 9.5, "H": 6.5, "O": 16.9, "N": 12.2, "Cl": 29.4}}, "structure": {"cell": {"a": 9.716, "b": 6.52, "c": 11.395, "beta": 93.08}, "sites": [["C", "2a", 0.0142, -0.0158, 0.3766], ["C", "2a", 0.0299, 0.3405, 0.3241], ["C", "2a", 0.1129, 0.8563, 0.6771], ["C", "2a", 0.0951, 0.1541, 0.351], ["C", "2a", 0.1285, 0.5, 0.6256], ["C", "2a", 0.1114, 0.8637, -0.0244], ["C", "2a", 0.1926, 0.686, 0.6527], ["C", "2a", 0.2273, 0.9089, 0.1736], ["C", "2a", 0.2448, 0.2804, 0.9386], ["C", "2a", 0.2502, 0.1448, 0.3543], ["C", "2a", 0.2495, 0.1708, 0.0428], ["C", "2a", 0.3196, -0.0052, 0.4413], ["C", "2a", 0.3145, 0.0781, 0.2374], ["C", "2a", 0.3249, 0.4579, 0.9355], ["C", "2a", 0.3273, 0.2349, 0.1431], ["C", "2a", 0.4047, 0.5243, 0.033], ["C", "2a", 0.4049, 0.4114, 0.1372], ["C", "2a", 0.455, 0.9493, 0.3903], ["H", "2a", 0.0169, 0.9418, 0.9446], ["H", "2a", 0.0617, 0.8383, 0.3994], ["H", "2a", 0.0861, 0.7173, 0.0146], ["H", "2a", 0.0917, 0.4739, 0.3052], ["H", "2a", 0.1621, 1.0029, 0.6962], ["H", "2a", 0.1744, 0.8372, 0.9007], ["H", "2a", 0.1909, 0.3688, 0.6043], ["H", "2a", 0.1837, 0.2299, 0.8616], ["H", "2a", 0.2645, 0.8492, 0.4455], ["H", "2a", 0.3038, 0.6974, 0.653], ["H", "2a", 0.2909, 0.298, 0.3743], ["H", "2a", 0.3264, 0.5443, 0.8544], ["H", "2a", 0.3351, 0.0567, 0.5296], ["H", "2a", 0.4662, 0.6624, 0.0297], ["O", "2a", 0.1988, 0.7427, 0.2136], ["O", "2a", 0.441, 0.3806, 0.5631], ["O", "2a", 0.448, 0.996, 0.2736], ["N", "2a", 0.1872, 0.9822, 0.0644], ["Cl", "2a", 0.4947, 0.9934, 0.742]], "relaxed_in": "r²SCAN+rVV10", "starting_structure": "a measured one from the Crystallography Open Database"}, "ground_state": {"method": "r²SCAN+rVV10", "program": "our DFT code", "energy_above_hull_meV_per_atom": 234, "magnetic_order": "none"}, "notes_on_the_results": {"notes": ["The remaining notes are on the crystal's structure and ground state.", "Its volume ends 8% smaller than in the measured structure from which it began. The calculation leaves out thermal and zero-point expansion."]}, "run_times": {"this_property": ["Our DFT code, r²SCAN+rVV10 single point with Bader charges (74 atoms, 60 k-points): 46 s on 16 vCPUs (Intel Xeon)."]}}